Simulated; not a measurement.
{"formula": "MnSnF6", "space_group": "P312", "property": "orbital make-up of the electronic states", "method": {"name": "r²SCAN+U (U = 1.7 eV on Mn), with Löwdin's projections of the states", "program": "our DFT code", "known_error": "In our tests on eleven compounds of Cr to Ni, VASP's U, which acts on other orbitals than our DFT code's, gave the d states 1 to 9 points more of the valence edge, in one made the lowest empty state another band's, and moved the d states' centre up by up to 0.4 eV and the anion's p down by up to 0.6 in the five where those were compared, while another choice of orbitals often changes a share by 10 to 60% of itself."}, "notes": ["Our DFT code projects the states on free atoms' orbitals, made orthogonal by Löwdin's method, and our own script averages over energy, so counts and shares are approximate.", "A shell's centre is the mean energy of the middle 80% of its filled states, over all its element's atoms, and its marks are the means around their 10% and 90% points. Its count includes its share of the bonds, so a formally empty shell has one too.", "What a shell has below the lowest energy that is counted, as in the 2s bands of N, O and F, is left out, so its count can be short.", "Energies are from the valence-band top, and states are counted down to −12 eV, or −17 for Sn 5s. A shell may have gaps between its marks, so its centre is a mean and needn't be a level. Weight in a distant band can pull a mark far out, and the centre too.", "The U lowers the filled states of the shell that it acts on and raises the empty ones, so these figures depend on its size.", "The shares of the highest filled and the lowest empty state are means over any states that are degenerate with them. Those within 0.3 eV can differ, since a flatter band nearby can outweigh that state.", "These states are calculated without spin–orbit coupling, which would split Sn 5p.", "The remaining notes are on the crystal's structure and ground state.", "In our tests on five chlorides and bromides, the gap in r²SCAN with a U was up to 1.5 eV too narrow. We have tested no fluoride, whose gap may be several eV too narrow.", "r²SCAN+U can choose the wrong magnetic order, or give one to a crystal that really has none."], "caution": "Some of these results are doubtful; see the notes after them.", "structure": {"cell": {"a": 5.081, "c": 4.893}, "sites": [["Mn", "1a", 0, 0, 0], ["Sn", "1d", "1/3", "2/3", 0.5], ["F", "6l", 0.0271, 0.3455, 0.2614]], "relaxed_in": "r²SCAN+U (U = 1.7 eV on Mn)", "starting_structure": "a calculated one from the Alexandria database"}, "values": {"filled_shells": {"Mn 3d": {"electrons_per_atom": 5.1, "centre_eV": -1.4, "lower_mark_eV": -4.7, "upper_mark_eV": -0.1}, "Sn 5s": {"electrons_per_atom": 0.5, "centre_eV": -7.98, "lower_mark_eV": -8.1, "upper_mark_eV": -6.8}, "Sn 5p": {"electrons_per_atom": 0.6, "centre_eV": -5.58, "lower_mark_eV": -6.1, "upper_mark_eV": -3.9}, "F 2p": {"electrons_per_atom": 5.6, "centre_eV": -4.02, "lower_mark_eV": -6.1, "upper_mark_eV": -2.9}}, "shares_within_0.3_eV_of_the_valence_band_top_percent": {"Mn 3d": 73, "F 2p": 23, "Sn 5s": 1, "Sn 5p": 1, "the rest": 3}, "shares_within_0.3_eV_of_the_conduction_band_bottom_percent": {"Sn 5s": 42, "F 2p": 15, "Sn 5p": 1, "the rest": 41}, "shares_of_the_highest_filled_state_percent": {"Mn 3d": 72, "F 2p": 25, "the rest": 2}, "shares_of_the_lowest_empty_state_percent": {"Sn 5s": 41, "F 2p": 13, "the rest": 45}}, "ground_state": {"method": "r²SCAN+U", "program": "our DFT code", "energy_above_hull_meV_per_atom": 8, "magnetic_order": "antiferromagnetic"}, "notes_on_the_results": {"notes": ["The rest of the states lies in shells that aren't named, such as most elements' outer s, or in no orbital, as between the atoms. At the conduction-band bottom it is so large that the named shells are a poor description. Most metals' empty p shells aren't projected on, so their neighbours' counts and shares take in part of that weight.", "The remaining notes are on the crystal's structure and ground state.", "The crystal lies 8 meV per atom above another structure of this formula, one from the Materials Project in space group R-3."]}, "run_times": {"this_property": ["Our DFT code, r²SCAN+U single point with density of states (32 atoms, 4×4×4 k-mesh, 9×9×9 k-mesh for the density of states, spin-polarised): 11 min on 16 vCPUs (Intel Xeon)."]}}